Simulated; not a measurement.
{"formula": "C18H7F5", "space_group": "C2/c", "property": "Bader charges", "method": {"name": "r²SCAN+rVV10, with Bader's analysis of the density", "program": "our DFT code", "known_error": "In our tests on over 100 crystals, our DFT code's and VASP's mean charges of an element differed by 0.01 e in the median, and by about 0.3 e at most, in perchlorates, where our DFT code's match a calculation with all the electrons."}, "notes": ["Sites are numbered by element in the order of the structure's list, and are given only where an element's atoms differ by 0.05 e or more.", "A Bader charge is not an oxidation state: in a salt it's usually smaller, and in an alloy it also counts how the atoms share the space.", "Our own script averages the atoms' charges, and gives any maximum of the density on a bond between two like atoms of a non-metal or metalloid to those atoms."], "caution": "The crystal's structure or ground state is in some doubt; see the notes after the results.", "structure": {"cell": {"a": 6.843, "b": 30.453, "c": 6.656, "beta": 102.69}, "sites": [["C", "4e", 0, 0.0022, 0.25], ["C", "4e", 0, 0.0421, 0.25], ["C", "4e", 0, 0.0881, 0.25], ["C", "4e", 0, 0.1803, 0.25], ["C", "4e", 0, 0.7856, 0.25], ["C", "4e", 0, 0.9563, 0.25], ["C", "8f", 0.111, 0.1143, 0.7864], ["C", "8f", 0.172, 0.0705, 0.8059], ["C", "8f", 0.1772, 0.1122, 0.3147], ["C", "8f", 0.178, 0.1576, 0.3144], ["C", "8f", 0.1878, 0.1949, 0.8155], ["C", "8f", 0.2368, 0.1505, 0.8308], ["H", "4e", 0, 0.7499, 0.25], ["H", "8f", 0.1055, 0.3571, 0.1144], ["H", "8f", 0.176, 0.441, 0.1427], ["H", "8f", 0.1873, 0.2825, 0.1403], ["F", "4e", 0, 0.224, 0.25], ["F", "8f", 0.1492, 0.4087, 0.6232], ["F", "8f", 0.1513, 0.3201, 0.6254]], "relaxed_in": "r²SCAN+rVV10", "starting_structure": "a measured one from the Crystallography Open Database"}, "values": {"mean_charges_e": {"C": 0.16, "H": 0.07, "F": -0.67}, "charges_of_unlike_sites_e": {"C1": -0.16, "C2": -0.12, "C3": 0.19, "C4": 0.64, "C5": -0.04, "C6": 0.09, "C7": -0.03, "C8": -0.03, "C9": 0.63, "C10": 0.64, "C11": -0.03, "C12": -0.04}, "mean_basin_volumes_Å3": {"C": 10.1, "H": 6.9, "F": 15.9}}, "ground_state": {"method": "r²SCAN+rVV10", "program": "our DFT code", "energy_above_hull_meV_per_atom": 405, "magnetic_order": "none"}, "notes_on_the_results": {"notes": ["The basins leave out 9% of the cell, where the density is under 0.001 electrons per bohr³.", "The remaining notes are on the crystal's structure and ground state.", "Its volume ends 5% smaller than in the measured structure from which it began. The calculation leaves out thermal and zero-point expansion.", "In our tests on crystals of molecules, so narrow a gap in r²SCAN+rVV10 was typically 25 to 40% narrower than HSE06's, which may itself be too narrow."]}, "run_times": {"this_property": ["Our DFT code, r²SCAN+rVV10 single point with Bader charges (60 atoms, 60 k-points): 32 s on 16 vCPUs (AMD EPYC)."]}}